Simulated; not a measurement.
{"formula": "TaRhB3", "space_group": "Cmcm", "property": "electric field gradients and quadrupole couplings", "method": {"name": "r²SCAN", "program": "dft", "known_error": "In our tests on 74 crystals, 83 quadrupole couplings of various elements lay typically 10% from the measured ones, and within 25% four times in five, though small ones can be far off."}, "notes": ["The gradients are for atoms at rest. Vzz is the tensor's principal value of largest size. A coupling is the size of eQVzz/h, for the isotope's tabulated quadrupole moment Q (Stone, IAEA, INDC(NDS)-0833, 2021). A site's number counts its element's sites in the structure's order.", "Spin–orbit coupling is left out, which can move the gradients at and beside Ta. In our tests it moved some heavy elements' by next to nothing, and Bi's in Bi₂Se₃ by over half."], "caution": "Some of these results are doubtful; see the notes after them.", "structure": {"cell": {"a": 3.283, "b": 18.29, "c": 3.118}, "sites": [["Ta", "4c", 0, 0.0733, 0.25], ["Rh", "4c", 0, 0.7968, 0.25], ["B", "4c", 0, 0.3764, 0.25], ["B", "4c", 0, 0.4753, 0.25], ["B", "4c", 0, 0.6766, 0.25]], "relaxed_in": "r²SCAN", "starting_structure": "a guess, made by putting other elements into a known structure and scaling its cell"}, "values": {"sites": {"Ta": {"Vzz_1e21_V_per_m2": 9.63, "asymmetry": 0.22, "isotope": "181Ta", "quadrupole_coupling_size_MHz": 738, "highest_NQR_line_MHz": 157}, "Rh": {"Vzz_1e21_V_per_m2": 4.59, "asymmetry": 0.2}, "B1": {"Vzz_1e21_V_per_m2": 0.3, "asymmetry": 0.51, "Vzz_axis": "along b (towards a neighbouring B)", "isotope": "11B", "quadrupole_coupling_size_MHz": 0.292, "highest_NQR_line_MHz": 0.152}, "B2": {"Vzz_1e21_V_per_m2": 0.05, "asymmetry": 0.22, "Vzz_axis": "along c", "isotope": "11B", "quadrupole_coupling_size_MHz": 0.053, "highest_NQR_line_MHz": 0.027}, "B3": {"Vzz_1e21_V_per_m2": 0.28, "asymmetry": 0.7, "Vzz_axis": "along a", "isotope": "11B", "quadrupole_coupling_size_MHz": 0.278, "highest_NQR_line_MHz": 0.15}}}, "ground_state": {"method": "r²SCAN", "program": "dft", "energy_above_hull_meV_per_atom": 19, "magnetic_order": "none"}, "notes_on_the_results": {"notes": ["By Löwdin's projections, B1's p orbital along the axis of Vzz holds 0.83 electrons, and the two across it 0.90 each on average; B2's p orbital along the axis of Vzz holds 0.85 electrons, and the two across it 0.89 each on average; B3's p orbital along the axis of Vzz holds 0.85 electrons, and the two across it 0.85 each on average. These counts move charge from anions to cations, so they compare only between sites with like neighbours, and to about 0.03 electron. In our tests an imbalance of under 0.2 electron followed the gradient poorly.", "At Ta and Rh, a coarser mesh of k-points may change the gradient by up to a quarter, or by 0.04 × 10²¹ V/m² where it is small."]}, "run_times": {"this_property": ["r²SCAN single point with electric field gradients, 2 runs (10 atoms): 8 s (1,920 k-points) and 18 s (4,104 k-points) on 16 vCPUs (AMD EPYC).", "r²SCAN single point (10 atoms, 900 k-points): 18 s on 4 vCPUs (AMD EPYC).", "Together these used 8.1 vCPU-minutes."]}}